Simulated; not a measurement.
{"material": "amorphous Y₃₉Hf₃₁Zr₃₀ oxynitride with 29% N", "nominal_atomic_percent": {"Hf": 12.03, "N": 17.74, "O": 43.44, "Y": 15.14, "Zr": 11.64}, "how_its_cells_were_made": "The learned potential PET-MAD-S 1.6 cooled 6 melts of about 100 atoms (starting temperature 4400 to 4500 K) at 98 to 290 K/ps, with its pressure corrected to DFT's, to 45% of their starting temperature, and then to 300 K in a few ps. VASP, in r²SCAN+rVV10 without spin, then relaxed each glass's atoms and volume at 0 K. Springs kept the hot anions from pairing. So fast a quench leaves more disorder than a real glass has, and the composition may really crystallise or unmix.", "cell": "Number 2 of 6. One cell's values scatter about the glass's.", "atoms_in_the_cell": {"Hf": 12, "N": 18, "O": 42, "Y": 14, "Zr": 12}, "structure": {"method": "A learned potential's quench, last relaxed in r²SCAN+rVV10 by our DFT code.", "cubic_cell_side_angstrom": 11.021, "positions_angstrom": {"Hf": [[3.31, 1.06, 4.5], [1.0, 0.24, 11.01], [3.31, 10.16, 2.05], [6.6, 3.95, 10.2], [4.51, 9.04, 6.88], [10.12, 9.27, 8.74], [3.34, 3.58, 9.02], [5.07, 6.63, 9.53], [9.48, 6.61, 0.51], [6.11, 1.02, 6.88], [6.82, 9.93, 9.43], [2.74, 6.46, 6.67]], "N": [[8.93, 10.28, 9.94], [3.97, 7.34, 8.03], [2.72, 9.69, 7.8], [9.81, 7.4, 9.57], [6.36, 10.26, 0.33], [5.95, 6.38, 3.16], [2.24, 1.12, 1.44], [6.69, 7.84, 9.32], [3.85, 5.34, 5.29], [4.75, 10.99, 5.56], [10.95, 10.43, 1.62], [1.16, 3.94, 2.26], [4.47, 2.33, 7.47], [3.03, 8.07, 5.44], [5.21, 10.56, 8.22], [10.73, 8.8, 4.68], [2.09, 10.61, 3.75], [5.11, 4.65, 8.92]], "O": [[7.63, 0.36, 7.99], [4.95, 3.05, 0.4], [6.68, 3.15, 2.73], [7.77, 2.39, 11.02], [1.66, 2.48, 4.61], [4.13, 7.65, 10.93], [2.59, 4.39, 10.71], [9.73, 2.63, 2.65], [8.92, 8.3, 7.0], [3.43, 5.6, 2.55], [2.14, 0.8, 6.34], [7.46, 0.32, 2.73], [7.9, 8.99, 4.14], [10.71, 1.72, 10.67], [8.23, 8.01, 1.23], [6.97, 2.86, 5.85], [0.83, 5.45, 4.7], [2.84, 10.04, 0.08], [5.92, 5.56, 0.45], [10.02, 2.7, 7.78], [3.84, 3.04, 3.09], [4.67, 0.44, 2.92], [7.42, 0.23, 5.38], [9.76, 5.48, 7.48], [10.89, 5.15, 10.92], [2.48, 8.19, 2.4], [4.92, 8.94, 2.74], [8.17, 5.29, 10.14], [9.72, 3.29, 5.18], [0.97, 7.3, 7.32], [9.16, 5.13, 1.92], [5.64, 8.37, 5.28], [11.0, 7.24, 1.75], [7.46, 3.21, 8.44], [7.21, 5.64, 6.78], [2.49, 1.71, 9.54], [9.1, 5.8, 4.58], [10.06, 0.64, 4.65], [10.54, 10.57, 7.08], [0.79, 9.75, 9.65], [1.63, 7.07, 10.1], [2.18, 4.67, 7.84]], "Y": [[6.08, 1.32, 1.31], [1.5, 9.66, 5.96], [1.8, 6.12, 1.02], [0.13, 1.75, 6.23], [8.09, 1.99, 4.05], [9.75, 3.44, 0.62], [0.43, 5.7, 8.93], [0.46, 1.3, 2.94], [7.29, 6.97, 4.78], [5.42, 4.27, 6.65], [10.5, 6.87, 5.81], [8.62, 10.13, 1.18], [6.07, 7.86, 1.16], [8.91, 1.5, 9.23]], "Zr": [[8.24, 6.72, 8.48], [3.33, 0.62, 8.05], [0.57, 8.88, 2.83], [4.05, 7.26, 3.83], [10.27, 4.53, 3.51], [8.62, 3.91, 6.84], [6.11, 10.18, 4.1], [2.44, 4.33, 4.04], [2.66, 8.65, 9.6], [9.19, 9.96, 5.49], [5.44, 4.64, 2.28], [2.8, 2.99, 1.23]]}}, "density": {"method": "The volume that VASP's r²SCAN+rVV10 gave after the learned potential's quench.", "known_error": "It was 4% from the measured density (root mean square) in 45 oxide glasses and dense films.", "g_per_cm3": 6.71}, "thermal_conductivity": {"method": "Calculated by the harmonic theory of Allen and Feldman, in r²SCAN+rVV10 without spin, by our plane-wave PAW DFT code. That relaxed the cell's atoms again at its volume, to 0.003 eV/Å, and found its force constants by perturbation theory, at 500 eV and Γ. They were interpolated to 4×4×4 wavevectors, with the long-ranged forces of the Born charges. A mode's diffusivity sums its couplings to the others by the heat flux, and we gave that sum's delta function a Gaussian's standard deviation of 1.1 meV, which is four spacings of the lower half of the modes. The modes have Bose–Einstein statistics, and the structure is frozen at every temperature. Anharmonicity, the long free paths of sound waves, any electrons' heat and a film's interfaces are left out.", "known_error": "It usually reads low, and it failed its check on films. For about 55 bulk oxide glasses at room temperature, it gave a median 0.8 of the measured value, and 0.65 to 1.1 for eight in ten. About a quarter of those were measured as diffusivities, which we multiplied by our own heat capacities. For 19 oxide and nitride films the median was 0.8 too, but that range was 0.5 to 1.6, and it predicted the changes between one laboratory's films no better than assuming none. In–Zn and In–Ga–Zn oxides read 0.45 to 0.75, and no oxide of Hf or Zr could be checked. Other temperatures are nearly unchecked, and the cold values can be much lower still, as Si₃N₄'s was at 100 K.", "at_300_k_w_per_m_k": 0.86, "along_x_y_and_z_at_300_k_w_per_m_k": [0.842, 0.917, 0.822], "by_temperature_w_per_m_k": {"100 K": 0.438, "150 K": 0.603, "200 K": 0.721, "250 K": 0.803, "300 K": 0.86, "400 K": 0.93, "500 K": 0.968, "600 K": 0.991}}, "dielectric_response": {"method": "Perturbation theory in r²SCAN+rVV10 by our DFT code, on a shifted 2×2×2 mesh, with the ions' part from the harmonic modes at Γ. One soft mode can dominate that part in a cell.", "known_error": "These weren't themselves checked against measurements. In 356 oxide cells both constants were a median 2% above those of a method in VASP, whose static constant erred by about 25% against measured oxides. That one was 1.6 to 1.8 times too high for five of nine films with much La or Zr, and only 0.4 to 0.6 of the four highest measured constants, those of Nb₂O₅, SrTa₂O₆, LaLuO₃ and a bismuth borate.", "electronic_dielectric_constant": 5.11, "static_dielectric_constant": 21.8, "mean_born_charges_e": {"Hf": 4.6, "N": -3.18, "O": -2.62, "Y": 3.86, "Zr": 4.86}}, "notes_on_the_results": {"remarks": ["1 of the 6 melts showed Bragg peaks at first, and ended amorphous only when cooled again, faster."]}, "run_times": ["r²SCAN+rVV10 relaxation, perturbation theory with a field and Allen–Feldman sums in our DFT code (98 atoms): 830 s on 16 vCPUs (AMD EPYC)."]}